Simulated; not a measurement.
{"formula": "La2RhCu", "space_group": "P2_1/m", "property": "optical response and colour of a metal", "method": {"name": "r²SCAN", "program": "dft", "known_error": "In our tests on 21 metals, its reflectance near 633 nm missed the measured one by 4 percentage points in the median, but by 19 to 28 in copper, TiN and AuAl₂, and in an earlier test by 38 in VN."}, "notes": ["The spectrum is that of independent particles, without local fields or spin–orbit coupling. The free electrons' damping isn't calculated, but taken as 0.1 eV. The transitions between bands are smeared by 0.1 eV, and their lifetimes, which would smooth peaks and dips, are left out.", "A reflectance is a flat surface's at normal incidence, and the colour is that of its mirror reflection in daylight. They and ε are means over polarisations. The film is free-standing and has that mean ε, and the sunlight is AM1.5G. The sphere is far smaller than the wavelength, and a value for a range is a mean over photon energy.", "r²SCAN puts the filled d bands of Cu too high, so any transitions from them begin too low, in a true metal by some tenths of an eV. r²SCAN misplaces the f levels of La, so the transitions from or to them are unreliable.", "The lowest plasmon is taken as the first energy at which ε₁ rises through zero with an ε₂ under 2, or under 5 if that zero is sharp. The strongest peak of energy loss can lie far higher. Over 8 eV ε₁ often grazes zero, so the plasmon can be many eV wide, and another zero could have counted. Its energy hasn't been tested against measurement."], "structure": {"cell": {"a": 5.883, "b": 4.453, "c": 7.945, "beta": 110.63}, "sites": [["La", "2e", 0.2236, 0.25, 0.4376], ["La", "2e", 0.2321, 0.25, 0.9288], ["Rh", "2e", 0.6693, 0.25, 0.2865], ["Cu", "2e", 0.6466, 0.25, 0.787]], "relaxed_in": "r²SCAN", "starting_structure": "a calculated one from the Alexandria database"}, "values": {"unscreened_plasma_energy_of_free_electrons_eV": 3.98, "least_unscreened_plasma_energy_over_polarisations_eV": 3.39, "polarisation_of_plasmon_and_onset": "in the direction in which the crystal conducts best", "lowest_plasmon_eV": 10.53, "interband_onset_eV": null, "reflectance_percent": {"450 nm": 51, "550 nm": 50, "633 nm": 53, "650 nm": 53}, "permittivity_at_633_nm": {"ε1": -0.48, "ε2": 19}, "interband_ε2": {"0.5 eV": 53, "0.75 eV": 31, "1 eV": 20, "1.25 eV": 19, "1.5 eV": 21, "2 eV": 18, "3 eV": 15, "5 eV": 7.6}, "plasmonic_quality_−ε1/ε2_at_633_nm": 0.03, "colour_CIELAB": {"L*": 77, "a*": 2, "b*": 1, "C*": 2}, "sunlight_absorbed_by_an_opaque_piece_percent": 43, "daylight_through_a_10_nm_film_percent": 26, "width_of_hyperbolic_range_eV": 0.0, "absorption_of_a_small_sphere_in_water_um2_per_um3": {"400 to 700 nm": 15, "700 to 1350 nm": 6.5}, "mean_interband_ε2_from_800_to_2500_nm": 26}, "ground_state": {"method": "r²SCAN", "program": "dft", "energy_above_hull_meV_per_atom": 16, "magnetic_order": "none"}, "notes_on_the_results": {"notes": ["The DFT code found the electrons' ground state again for the spectrum, with its own PAW datasets, at the structure that an earlier build had relaxed. The spectrum's ε₁ includes, at each photon energy, the part from the empty bands above those that are summed, and from the atoms' cores where their datasets allow that.", "The free electrons' plasma energy is 3.98 eV (4.4 along b, 4.0 at 8° from c and 3.4 nearly perpendicular to the bc plane). The plasmon is given for light polarised in the direction in which the crystal conducts best. That polarisation's ε₁ first rises through zero at 1.97 eV, but with an ε₂ of 17 that is too damped to count as a plasmon. The lowest zero that is sharp, or has little loss, is the plasmon at 10.53 eV.", "For light polarised in the direction in which the crystal conducts best, the ε₂ of the transitions between bands is already over 1 at 0.3 eV, the lowest energy that is looked at, so no onset is given. A clear window, in which it stays under 1 just above the plasmon, is looked for only where the plasmon lies under 5 eV.", "At 633 nm, by axis, ε is −2.5 + 22i nearly perpendicular to the bc plane, −0.04 + 17i along b and 1.1 + 19i at 7° from c. Depending on the polarisation, the reflectance runs from 51 to 57%, a contrast of 6 points.", "The absorption of a small sphere of it in water has no strong, clear peak between 0.5 and 5 eV, but rises to 71 μm² per μm³ by 5 eV. The sphere's plasmon needs ε₁ near −3.5 and a small ε₂.", "From 1.13 eV to 2.92 eV, ε₁ is negative for one polarisation and positive for another. But to count as hyperbolic it has to be larger in size than ε₂ in both, and no such range is 0.05 eV wide. Within that stretch it comes nearest at 1.31 eV, where ε is −5.4 + 20i along b and 5.1 + 20i nearly perpendicular to the bc plane.", "ε₁ only grazes zero at the plasmon of 10.53 eV, so a small change in ε₁ would remove that crossing. At energies just above the plasmon it stays under 0.05, and it turns negative again at 11.24 eV. Its widest positive stretch after that is from 11.46 eV to 21.58 eV."]}, "run_times": {"this_property": ["r²SCAN single point with independent-particle optics (8 atoms, 324 k-points, 115 empty bands, k·p interpolation between the k-points): 2.7 min on 16 vCPUs (Intel Xeon)."]}}